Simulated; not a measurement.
{"formula": "Mn4CoAl5", "space_group": "P4/mmm", "property": "surface energy and work function", "of": {"face": "(1 0 0)", "terminations": ["5 Al, with Mn4Co at 1.40 Å beneath it as cut", "Mn4Co, with 5 Al at 1.40 Å beneath it as cut"]}, "method": {"name": "r²SCAN on a slab", "program": "dft", "known_error": "In our r²SCAN tests on four faces of Fe and Ni, work functions were 0.25 to 1.0 eV too low, and Fe's mean surface energy matched measurement; other magnets' are untested."}, "notes": ["The slab was started in the crystal's magnetic order, and no other was tried at the face.", "The surface stress is rough: in our test on one face of a metal, it went from 0.8 to 1.9 N/m with the mesh and the thickness.", "The moments are sizes, for each element's outermost atoms, however deep those lie. Each is within a sphere whose radius is about 0.4 of its atom's shortest bond, so a change in that bond at the face changes the value by that alone.", "The slab's two sides differ, so its energy and stress are their means, and any pair of numbers is in the order of the terminations.", "The slab is bare and stoichiometric. A learned potential (PET-OMat) chose its cut and starting positions, from which r²SCAN relaxed it, with its middle held. A reconstruction may have been missed, and no other thickness was tried.", "The remaining notes are on the crystal's structure and ground state.", "r²SCAN puts the magnetic metals Cr, Fe and Co too low in energy beside many of their compounds, so one that has been made can seem unstable, most of all where that element is among its competing phases.", "r²SCAN can give a metal moments that are too large, or that the real one lacks, and can choose the wrong order.", "r²SCAN's large moments on Mn made several metals' volumes over 5% too large in our tests."], "values": {"mean_surface_energy_J_per_m2": 2.02, "work_function_eV": [3.76, 3.92], "mean_tensile_surface_stress_averaged_over_directions_N_per_m": 1.4, "outer_atoms_move_out_from_slab_middle_A": [{"Al": -0.05}, {"Co": 0.16, "Mn": 0.05}], "moment_within_spheres_of_topmost_atoms_μB": [{"Co": 0.73, "Mn": 3.23}, {"Co": 1.69, "Mn": 3.91}], "their_moment_within_spheres_in_the_crystal_μB": [{"Co": 0.48, "Mn": 3.14}, {"Co": 0.48, "Mn": 3.14}]}, "structure": {"cell": {"a": 2.798, "c": 17.055}, "sites": [["Mn", "2g", 0, 0, 0.1869], ["Mn", "2g", 0, 0, 0.3954], ["Co", "1a", 0, 0, 0], ["Al", "1d", 0.5, 0.5, 0.5], ["Al", "2h", 0.5, 0.5, 0.0834], ["Al", "2h", 0.5, 0.5, 0.2905]], "relaxed_in": "r²SCAN", "starting_structure": "a calculated one from the Alexandria database", "slab": {"atoms": 80, "thickness_A": 11.2, "surface_cell": {"a": 2.8, "b": 34.11, "gamma": 90.0}}}, "ground_state": {"method": "r²SCAN", "program": "dft", "energy_above_hull_meV_per_atom": 9, "magnetic_order": "antiferromagnetic"}, "notes_on_the_results": {"notes": ["The cut breaks 33.5 Mn–Al (2.65 to 2.67 Å), 10.5 Al–Al (2.80 Å), 8.4 Co–Al (2.44 Å), 8.4 Mn–Mn (2.80 Å) and 2.1 Co–Co (2.80 Å) bonds per nm², for the two new faces together."]}, "run_times": {"this_property": ["The learned potential PET-OMat, first guess at the structure, which DFT may not use (20 atoms): 8 s on 4 vCPUs (AMD EPYC).", "The learned potential PET-OMat, screening and relaxations of candidate slabs, 4 runs: from 32 s (at most 96 atoms, 1 face) to 84 s (at most 152 atoms, 6 faces) on 16 vCPUs (Intel Xeon), summing to 3.9 min.", "r²SCAN relaxation in a fixed cell, 4 runs (spin-polarised, cell with vacuum): from 34 s (20 atoms, 169 k-points, 4 steps) to 5.8 min (80 atoms, 26 k-points, 5 steps) on 16 vCPUs (AMD EPYC), summing to 10 min.", "r²SCAN single point, 7 runs (spin-polarised): from 50 s (20 atoms, 400 k-points, cell with vacuum) to 4.5 min (100 atoms, 40 k-points, cell with vacuum) on 16 vCPUs (AMD EPYC), summing to 13 min.", "Together these used 7.3 vCPU-hours.", "These runs were for 4 cuts of its faces together."]}}